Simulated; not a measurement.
{"reaction": "SnF4(NCMe) → SnF4 + MeCN", "what": "Loss of NCMe from (acetonitrile)tetrafluorotin as a neutral molecule, in the gas", "ligands": {"NCMe": "acetonitrile"}, "about": "Each species is calculated as one uncharged molecule in vacuum, in its lowest form found, whatever its form in a real solid, liquid or vapour. Molecules are chosen to fill series, and some have never been made.", "series": ["Loss of NCMe from MF4(NCMe) as a neutral molecule, in the gas", "Loss of L from SnF4L as a neutral molecule, in the gas"], "method": {"program": "Our DFT code, in Gaussian basis sets, with all electrons and scalar relativity (X2C).", "structures": "Shapes, conformers and spins were searched with the learned potential OrbMol-v2. The lowest few of each spin were then relaxed in PBE0-D3(BJ), which also gave the harmonic vibrations. That used x2c-TZVPPall on C and H, and the energies' basis on other atoms.", "energies": "Single points on those structures, each with a search for lower electronic states, in x2c-TZVPPall (quadruple zeta from K on) with added diffuse functions, and with no counterpoise correction. Open shells are unrestricted, and so is a singlet where that lowers it. Each species has the spin that is lowest in ωB97M-V, which is the main method. ωB97M(2) is a double hybrid.", "CCSD(T)": "On restricted Hartree–Fock orbitals, in x2c-TZVPPall, plus MP2's change on going to x2c-QZVPPall with added diffuse functions. Hf to Hg instead have cc-pwCVTZ-PP and cc-pwCVQZ-PP, with core potentials. The valence is correlated, with any shells just under it, and the rest is frozen. It isn't extrapolated to a complete basis.", "ωB97M-V in PySCF": "A repeat in a second code, PySCF, on the same structures, in def2-TZVPPD, which has core potentials beyond Kr and otherwise no relativity.", "thermal_terms": "An ideal gas at 1 bar, of rigid rotors with PBE0-D3(BJ)'s unscaled harmonic vibrations. The entropy of modes under about 100 cm⁻¹ is damped by Grimme's formula. Only one conformer counts, so entropies and free energies of floppy molecules are rough. All the methods share these terms, and the spin–orbit shift.", "charges_and_bond_orders": "Intrinsic charges and spin populations come from our DFT code's own form of intrinsic atomic orbitals, and bond orders are Wiberg–Mayer indices in similar orbitals.", "spin_orbit_coupling": "Its shift is that of self-consistent two-component PBE0, in a triple-zeta basis with spin–orbit core potentials on heavy atoms. A light degenerate radical has its first-order lowering instead, and a free F, Cl or Br atom has its hydride's shift plus that lowering (an atom's from our DFT code's built-in PBE atom)."}, "check_against_measurements": "This reaction counts as unchecked, as the check had too few cases like it. On 25 measured binding enthalpies of neutral ligands (mostly CO on transition metals, and amines and ethers on group 13), ωB97M-V is off by a mean of 13 kJ/mol (12%), and misses the marks that were set beforehand.", "check_of_the_search": "Of 139 random reactions that were searched again, with 2.5 times the effort and other random starts, 0 of 263 species and 2 of 32 saddles came out over 4 kJ/mol lower. The largest fall in a barrier was 41 kJ/mol (13%). The reaction enthalpies moved by a mean of 0.1 kJ/mol (0.04%). That leaves out 1 whose repeat hadn't ended.", "products_less_reactants": {"enthalpy_at_298_K_kJ_per_mol": {"ωB97M-V": 71.6, "PBE0-D3(BJ)": 70.2, "r²SCAN-D4": 75.7, "ωB97M(2)": 70.7, "CCSD(T)": 69.9, "ωB97M-V in PySCF": 71.8}, "agreement": "The 6 values agree on its sign. They span 6 kJ/mol, or 8% of ωB97M-V's.", "its_parts_kJ_per_mol": {"ωB97M-V electronic energy": 77.3, "spin–orbit shift": -0.1, "PBE0-D3(BJ) zero-point energy": -4.3, "heating to 298 K": -1.3}, "PBE0-D3(BJ)_entropy_at_298_K_J_per_mol_K": 130, "ωB97M-V_Gibbs_energy_at_1_bar_kJ_per_mol": {"298 K": 33, "500 K": 4, "700 K": -25}, "D3(BJ)_dispersion's_part_of_PBE0's_value_kJ_per_mol": 6.5}, "the_broken_bond_in_PBE0-D3(BJ)": {"ligand": "NCMe", "distances_Å": {"Sn–N": 2.299}, "bond_order": 0.33, "relaxed_force_constant_N_per_m": 71, "ligand's_intrinsic_charge_e": 0.22, "ligand's_Bader_charge_e": 0.11, "electronic_energy_to_part_the_unrelaxed_fragments_kJ_per_mol": 109, "their_relaxation_afterwards_kJ_per_mol": {"the rest": -32, "the ligand": -1}}, "ceilings_on_the_rate": {"method": "A rough ceiling, as no path was searched: the equilibrium constant, times the rate at which the two products would rejoin if every collision of hard spheres 5 Å across did so, and at most kT/h. A barrier to rejoining, a change of spin or the need to line up makes the real rate lower, perhaps by powers of ten. It's the forward rate alone, in the high-pressure limit, so a small molecule at a reactor's pressure can be far slower, and a surface far faster. The rates aren't checked against measurements, and an error of 10 kJ/mol changes one 8-fold at 300 °C. The methods share their entropies, whose error can be tenfold too, and isn't in the spread.", "200 °C": {"log10_of_the_rate_per_s": {"ωB97M-V": 9.0, "PBE0-D3(BJ)": 9.1, "r²SCAN-D4": 8.5, "ωB97M(2)": 9.1, "CCSD(T)": 9.2}, "spread_across_methods_in_powers_of_ten": 0.6, "in_ωB97M-V": {"set_by": "the products' parting", "ΔH_kJ_per_mol": 69, "log10_of_the_prefactor_of_exp(−ΔH/RT)_per_s": 16.6}}, "300 °C": {"log10_of_the_rate_per_s": {"ωB97M-V": 10.4, "PBE0-D3(BJ)": 10.5, "r²SCAN-D4": 10.0, "ωB97M(2)": 10.5, "CCSD(T)": 10.5}, "spread_across_methods_in_powers_of_ten": 0.5, "in_ωB97M-V": {"set_by": "the products' parting", "ΔH_kJ_per_mol": 67, "log10_of_the_prefactor_of_exp(−ΔH/RT)_per_s": 16.5}}, "400 °C": {"log10_of_the_rate_per_s": {"ωB97M-V": 11.4, "PBE0-D3(BJ)": 11.5, "r²SCAN-D4": 11.0, "ωB97M(2)": 11.4, "CCSD(T)": 11.5}, "spread_across_methods_in_powers_of_ten": 0.5, "in_ωB97M-V": {"set_by": "the products' parting", "ΔH_kJ_per_mol": 66, "log10_of_the_prefactor_of_exp(−ΔH/RT)_per_s": 16.5}}}, "species": [{"species": "SnF4(NCMe)", "name": "(acetonitrile)tetrafluorotin", "formula": "C2H3F4NSn", "spin": "singlet", "starts_relaxed": {"by the learned potential": 48, "by DFT, until clearly higher": 2}, "in_PBE0-D3(BJ)": {"bonds_to_the_centre": [{"ligand": "F", "count": 4, "distances_Å": {"Sn–F": 1.897}, "bond_order": 0.6, "relaxed_force_constant_N_per_m": 395, "ligand's_intrinsic_charge_e": -0.59}, {"ligand": "NCMe", "count": 1, "distances_Å": {"Sn–N": 2.299}, "bond_order": 0.33, "relaxed_force_constant_N_per_m": 71, "ligand's_intrinsic_charge_e": 0.22}], "angles_degrees": {"F–Sn–F": [99, 118], "F–Sn–N": [81, 180]}, "centre's_charge_e": {"intrinsic": 2.16, "Bader": 2.75}, "dipole_moment_D": 9.75, "highest_filled_level_eV": -10.66, "orbital_gap_eV": 8.85, "zero_point_energy_kJ_per_mol": 144.6, "entropy_at_298_K_J_per_mol_K": 437, "strongest_harmonic_infrared_bands_[cm⁻¹,km/mol]": [[200, 80], [224, 71], [645, 98], [659, 206], [2448, 115]], "atoms_Å": "Sn 0.000 0.000 0.000; F -1.176 -1.271 -0.776; F -0.170 1.376 -1.296; F 1.866 -0.310 -0.155; F -0.612 0.959 1.518; C 0.452 -3.542 3.330; C 0.315 -2.496 2.348; N 0.208 -1.667 1.570; H 0.143 -3.168 4.306; H 1.493 -3.862 3.378; H -0.176 -4.388 3.051"}}, {"species": "SnF4", "name": "tin tetrafluoride", "formula": "F4Sn", "spin": "singlet", "starts_relaxed": {"by the learned potential": 16, "by DFT, until clearly higher": 3}, "in_PBE0-D3(BJ)": {"bonds_to_the_centre": [{"ligand": "F", "count": 4, "distances_Å": {"Sn–F": 1.878}, "bond_order": 0.66, "relaxed_force_constant_N_per_m": 445, "ligand's_intrinsic_charge_e": -0.56}], "angles_degrees": {"F–Sn–F": [109, 110]}, "centre's_charge_e": {"intrinsic": 2.25, "Bader": 2.73}, "dipole_moment_D": 0.01, "highest_filled_level_eV": -12.44, "orbital_gap_eV": 8.8, "zero_point_energy_kJ_per_mol": 21.2, "entropy_at_298_K_J_per_mol_K": 325, "strongest_harmonic_infrared_bands_[cm⁻¹,km/mol]": [[183, 129], [686, 277]], "atoms_Å": "Sn 0.000 0.000 0.000; F -1.340 -0.125 -1.311; F -0.674 0.909 1.499; F 1.472 0.939 -0.695; F 0.541 -1.726 0.506"}}, {"species": "MeCN", "name": "acetonitrile", "formula": "C2H3N", "smiles": "CC#N", "spin": "singlet"}], "run_times": ["search over shapes, conformers and spins, with the learned potential OrbMol-v2, 3 runs (5 to 11 atoms): 12 to 80 s each on 4 vCPUs (AMD EPYC).", "PBE0-D3(BJ) relaxations and vibrations, in our DFT code (11 atoms): 156 s on 8 vCPUs (AMD EPYC).", "single points in four functionals, with PBE0's charges and bond orders, in our DFT code (11 atoms): 85 s on 8 vCPUs (AMD EPYC).", "PBE0-D3(BJ) relaxations and vibrations, in our DFT code, 2 runs (5 to 6 atoms): 22 to 173 s each on 4 vCPUs (AMD EPYC).", "single points in four functionals, with PBE0's charges and bond orders, in our DFT code, 2 runs (5 to 6 atoms): 14 to 57 s each on 4 vCPUs (AMD EPYC).", "PBE0 single points without and with spin–orbit coupling, in our DFT code, 3 runs (5 to 11 atoms): 4 to 20 s each on 4 vCPUs (AMD EPYC).", "CCSD(T) in a triple-zeta basis, and MP2 in a quadruple-zeta one, in our DFT code (11 atoms): 164 s on 16 vCPUs (AMD EPYC).", "CCSD(T) in a triple-zeta basis, and MP2 in a quadruple-zeta one, in our DFT code (5 atoms): 23 s on 8 vCPUs (AMD EPYC).", "CCSD(T) in a triple-zeta basis, and MP2 in a quadruple-zeta one, in our DFT code (6 atoms): 6 s on 4 vCPUs (AMD EPYC).", "PBE0-D3(BJ) single points of the two unrelaxed fragments, in our DFT code (5 atoms): 11 s on 4 vCPUs (AMD EPYC)."]}